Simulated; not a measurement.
{"formula": "Sc4PdAg3", "space_group": "P4/mmm", "property": "surface energy and work function", "of": {"face": "(1 1 0)", "termination": "Sc4PdAg3, with Sc4PdAg3 at 2.38 Å beneath it as cut"}, "method": {"name": "r²SCAN on a slab", "program": "dft", "known_error": "In our r²SCAN tests, work functions were 0.2 eV too low on average and up to 0.7 (37 faces of 16 crystals), and five elements' mean surface energies within 21% of measurement; compounds' are untested."}, "notes": ["The surface stress is rough: in our test on one face of a metal, it went from 0.8 to 1.9 N/m with the mesh and the thickness.", "The slab is bare and stoichiometric. A learned potential (PET-OMat) chose its cut and starting positions, from which r²SCAN relaxed it. A reconstruction may have been missed, and no other thickness was tried."], "values": {"surface_energy_J_per_m2": 1.24, "work_function_eV": 3.59, "tensile_surface_stress_averaged_over_directions_N_per_m": 1.1, "outer_atoms_move_out_from_slab_middle_A": {"Sc": 0.0, "Pd": -0.3, "Ag": -0.17}}, "structure": {"cell": {"a": 3.371, "c": 13.652}, "sites": [["Sc", "2g", 0, 0, 0.1168], ["Sc", "2g", 0, 0, 0.3724], ["Pd", "1c", 0.5, 0.5, 0], ["Ag", "1d", 0.5, 0.5, 0.5], ["Ag", "2h", 0.5, 0.5, 0.246]], "relaxed_in": "r²SCAN", "starting_structure": "a calculated one from the Alexandria database", "slab": {"atoms": 40, "thickness_A": 11.9, "surface_cell": {"a": 4.77, "b": 13.65, "gamma": 90.0}}}, "ground_state": {"method": "r²SCAN", "program": "dft", "energy_above_hull_meV_per_atom": 3, "magnetic_order": "none"}, "notes_on_the_results": {"notes": ["The cut breaks 18.4 Sc–Ag (2.94 to 2.96 Å), 12.3 Sc–Sc (3.37 Å), 9.2 Ag–Ag (3.37 Å), 6.1 Sc–Pd (2.87 Å) and 3.1 Pd–Pd (3.37 Å) bonds per nm², for the two new faces together."]}, "run_times": {"this_property": ["The learned potential PET-OMat, first guess at the structure, which DFT may not use (8 atoms): 9 s on 4 vCPUs (AMD EPYC).", "The learned potential PET-OMat, screening and relaxations of candidate slabs, 3 runs (at most 112 atoms): from 24 s (1 face) to 2.8 min (15 faces) on 16 vCPUs (Intel Xeon), summing to 4.0 min.", "r²SCAN relaxation in a fixed cell, 4 runs (cell with vacuum): from 27 s (40 atoms, 24 k-points, 4 steps) to 2.2 min (32 atoms, 33 k-points, 4 steps) on 16 vCPUs, summing to 5.4 min.", "r²SCAN relaxation in a fixed cell (8 atoms, 121 k-points, cell with vacuum, 5 steps): 58 s on 4 vCPUs (Intel Xeon).", "r²SCAN single point, 4 runs (cell with vacuum): from 74 s to 3.6 min (both of those: 32 atoms, 68 k-points) on 16 vCPUs (Intel Xeon), summing to 8.8 min.", "r²SCAN single point, 4 runs (8 atoms): from 39 s (1,445 k-points) to 1.7 min (1,344 k-points) on 4 vCPUs (Intel Xeon), summing to 4.0 min.", "Together these used 5.2 vCPU-hours.", "These runs were for 5 cuts of its faces together."]}}